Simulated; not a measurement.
{"series": "The step along [-111] between (211) terraces, on the (312) faces of bcc crystals", "what_changes": "the crystal", "about": "These values are gathered from the members' own records, and the series may have further members that aren't given here. A pair of members is compared in the methods that have both. The methods disagree on it if two put it in opposite orders, each by more than any stated margin, and it's otherwise too close to tell if one is within that margin. Signs are counted likewise. A percentage is null where the mean size is within the margin. Agreement between methods doesn't show that they're right.", "quantities": [{"quantity": "the step's energy, in meV/Å", "methods_and_checks": ["Single points in VASP on PBEsol's structures, each stretched to the method's own bulk lattice, at 0 K and with no reconstruction. The slabs are about 18 Å thick, with 0.3 eV of smearing. The method missed our check against 13 measured step energies: r²SCAN+rVV10 was within 20% on Cu, Ag, Pt and Pb, but far off on TiN(111) and Nb(110). Its dipoles were 28% and 76% under two measured ones."], "members": [{"member": "Mo", "r²SCAN+rVV10": 71.7, "PBEsol": 64.0, "RPBE": 60.5, "LDA": 65.2}, {"member": "W", "r²SCAN+rVV10": 67.0, "PBEsol": 59.6, "RPBE": 54.8, "LDA": 61.3}], "agreement": {"margin": 3.0, "all methods": {"on_each_member's_sign": {"agree": 2, "disagree": 0}, "on_each_pair's_order": {"agree": 1, "disagree": 0}}, "PBEsol against r²SCAN+rVV10": {"on_each_member's_sign": {"agree": 2, "disagree": 0}, "on_each_pair's_order": {"agree": 1, "disagree": 0}, "mean_difference": -7.55, "mean_absolute_difference_as_percent_of_the_mean_size": 10.9, "mean_absolute_difference_in_changes_between_members_as_percent_of_their_mean_size": 6.4}, "RPBE against r²SCAN+rVV10": {"on_each_member's_sign": {"agree": 2, "disagree": 0}, "on_each_pair's_order": {"agree": 1, "disagree": 0}, "mean_difference": -11.7, "mean_absolute_difference_as_percent_of_the_mean_size": 16.9, "mean_absolute_difference_in_changes_between_members_as_percent_of_their_mean_size": 21.3}, "LDA against r²SCAN+rVV10": {"on_each_member's_sign": {"agree": 2, "disagree": 0}, "on_each_pair's_order": {"agree": 1, "disagree": 0}, "mean_difference": -6.1, "mean_absolute_difference_as_percent_of_the_mean_size": 8.8, "mean_absolute_difference_in_changes_between_members_as_percent_of_their_mean_size": 17.0}}}, {"quantity": "the step's dipole, in debye for each period", "methods_and_checks": ["Single points in VASP on PBEsol's structures, each stretched to the method's own bulk lattice, at 0 K and with no reconstruction. The slabs are about 18 Å thick, with 0.3 eV of smearing. The method missed our check against 13 measured step energies: r²SCAN+rVV10 was within 20% on Cu, Ag, Pt and Pb, but far off on TiN(111) and Nb(110). Its dipoles were 28% and 76% under two measured ones."], "members": [{"member": "Mo", "r²SCAN+rVV10": -0.054, "PBEsol": -0.057, "RPBE": -0.058, "LDA": -0.056}, {"member": "W", "r²SCAN+rVV10": -0.045, "PBEsol": -0.048, "RPBE": -0.049, "LDA": -0.047}], "agreement": {"margin": 0.02, "all methods": {"on_each_member's_sign": {"agree": 2, "disagree": 0}, "on_each_pair's_order": {"agree": 0, "disagree": 0, "too_close_to_tell": 1}}, "PBEsol against r²SCAN+rVV10": {"on_each_member's_sign": {"agree": 2, "disagree": 0}, "on_each_pair's_order": {"agree": 0, "disagree": 0, "too_close_to_tell": 1}, "mean_difference": -0.003, "mean_absolute_difference_as_percent_of_the_mean_size": 6.1, "mean_absolute_difference_in_changes_between_members_as_percent_of_their_mean_size": null}, "RPBE against r²SCAN+rVV10": {"on_each_member's_sign": {"agree": 2, "disagree": 0}, "on_each_pair's_order": {"agree": 0, "disagree": 0, "too_close_to_tell": 1}, "mean_difference": -0.004, "mean_absolute_difference_as_percent_of_the_mean_size": 8.1, "mean_absolute_difference_in_changes_between_members_as_percent_of_their_mean_size": null}, "LDA against r²SCAN+rVV10": {"on_each_member's_sign": {"agree": 2, "disagree": 0}, "on_each_pair's_order": {"agree": 0, "disagree": 0, "too_close_to_tell": 1}, "mean_difference": -0.002, "mean_absolute_difference_as_percent_of_the_mean_size": 4.0, "mean_absolute_difference_in_changes_between_members_as_percent_of_their_mean_size": null}}}]}